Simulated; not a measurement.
{"formula": "YAl3N4", "space_group": "Cm", "property": "point defect", "of": {"defect": "Si on Al's site", "site": ["Al", "2a", 0.236, 0, 0.8851]}, "method": {"name": "DD-RSH-CAM supercell at one k-point, with the atoms relaxed from where r²SCAN left them after a search in PBEsol, and corrected for its size, with r²SCAN's changes of energy in a larger supercell of 144 atoms", "program": "VASP 6.6.1, with our DFT code for the band gap and the permittivities, and pydefect 0.10.1 for the correction", "known_error": "Seventeen donors' levels were 0.19 eV from measured ones on average, but the six deeper than 0.1 eV were 0.4 off and the worst 1.7; those tests had no larger supercell and no relaxation in the hybrid."}, "notes": ["Only the nearest neighbours are listed, so longer bonds may be left out. An element's sites are numbered in the order in which the structure lists them.", "The remaining notes are on the crystal's structure and ground state.", "The gap in r²SCAN is typically 20 to 30% too narrow, by our tests."], "values": {"host_band_gap_eV": 4.3, "stable_charges": [1, -1], "transition_levels": [{"charges": "+1/-1", "above_valence_band_eV": 3.95, "below_conduction_band_eV": 0.35}]}, "structure": {"cell": {"a": 11.845, "b": 3.27, "c": 5.734, "beta": 118.32}, "sites": [["Y", "2a", 0, 0, 0], ["Al", "2a", 0.236, 0, 0.8851], ["Al", "2a", 0.4981, 0, 0.4855], ["Al", "2a", 0.7509, 0, 0.4139], ["N", "2a", 0.0531, 0, 0.6809], ["N", "2a", 0.3038, 0, 0.2897], ["N", "2a", 0.5733, 0, 0.2668], ["N", "2a", 0.7878, 0, 0.784]], "relaxed_in": "r²SCAN", "starting_structure": "an ordered model of a disordered alloy, made by putting other elements into a structure from the Materials Project or the Crystallography Open Database and relaxing it with the learned potential PET-OMat"}, "ground_state": {"method": "r²SCAN", "program": "our DFT code", "energy_above_hull_meV_per_atom": 276, "magnetic_order": "none"}, "notes_on_the_results": {"notes": ["Charges from +1 to −1 were calculated, in a supercell of 72 atoms whose images lie 9.8 Å apart. There, at one mean-value k-point, away from Γ, VASP relaxed 46 defect structures with PBEsol, and then, with r²SCAN, the best at each charge that the defect held. A relaxation stops, often at its first step in the second functional, once it is predicted to gain under 4 meV more in the first or 8 meV in the second, and that gain is counted. One that runs out of steps may have up to 50 meV left. The size correction (after Kumagai and Oba) uses a static permittivity of 9.6 to 11.5 by axis. Each of three sites of Al had its own search through the charges. The numbers here are for the site Al1, on which the defect costs least in r²SCAN, to within 0.05 eV, at a charge of −1.", "VASP then relaxed the perfect cell and three of the defect's structures in DD-RSH-CAM, on the same lattice. The perfect cell's atoms moved by up to 0.01 Å, which gained 0.05 eV, and the defect's structures were given the same moves beforehand. The valence-band top is the perfect cell's highest level, moved by r²SCAN's step from its k-point to the true top. The gap of 4.30 eV is DD-RSH-CAM's by our DFT code on r²SCAN's structure, plus the 0.05 eV by which relaxing widened it at the cell's k-point. DD-RSH-CAM's share of exact exchange falls from 100% at short range to 20% at long range, which is the inverse of the crystal's electronic permittivity, and is half way between at 0.4 Å.", "With r²SCAN, VASP also relaxed the states that are stable or nearly so in a larger supercell, of 144 atoms whose images lie 12.4 Å apart, and corrected them likewise. That changed their energies by −0.01 eV at +1, +0.07 eV at 0 and +0.19 eV at −1. DD-RSH-CAM wasn't run in that cell, and its energies at those charges are given the same changes.", "As the Fermi level rises through the gap, the defect's charge goes from +1 to −1. (+1/−1) lies 3.95 eV above the valence-band top and 0.35 eV below the conduction-band bottom. It takes more than one electron at once (negative U), and there the charge 0 lies 0.31 eV higher by a hydrogen-like estimate.", "Counting from the valence-band top, the study from r²SCAN's energies, in HSE06's gap of 3.7 eV, has (+1/−1) at 3.51 eV. That puts (+1/−1) 0.20 eV below HSE06's conduction-band bottom.", "At a charge of +1, it has 4 N at 1.77 to 1.90 Å, where Al had 4 N at 1.91 to 2.07 Å. At a charge of −1, it has 3 N at 1.80 to 1.87 Å, where Al had 4 N at 1.91 to 2.07 Å, and lies 0.3 Å off the site, and one N atom has moved 1.1 Å away from the defect's site.", "The defect's own relaxation in DD-RSH-CAM gained 0.01 eV at +1, 0.02 eV at 0 and 0.03 eV at −1.", "The levels on the other sites are only for information, and are from r²SCAN's energies in the first supercell, counted from HSE06's valence-band top. On Al2 it costs 0.31 eV less in mid-gap, and has (+1/0) at 3.60 eV. On Al3 it costs 0.10 eV less in mid-gap, and has (+1/0) at 3.61 eV; (0/−1) unsettled at 3.62 eV."]}, "run_times": {"this_property": ["Our DFT code, r²SCAN DFPT permittivity and Born charges with their ground state (8 atoms, 96 k-points, further k-points of its own for the field's response): 7 s on 16 vCPUs (AMD EPYC).", "Our DFT code, RPA@r²SCAN dielectric matrix at one q-point with its ground state (8 atoms, 6 k-points, 877 empty bands, 150 eV screening cutoff): 14 s on 4 vCPUs (AMD EPYC).", "Our DFT code, DD-RSH-CAM single point (8 atoms, 108 k-points): 27 s on 16 vCPUs (AMD EPYC).", "Our DFT code, DD-RSH-CAM's screened stand-in single point with band energies (8 atoms, 108 k-points, bands at 3 k-points): 41 s on 16 vCPUs (AMD EPYC).", "Our DFT code, r²SCAN single point (8 atoms, 96 k-points): 4 s on 4 vCPUs (AMD EPYC).", "Our DFT code, HSE06 single point with band energies (8 atoms, 108 k-points, bands at 3 k-points): 39 s on 16 vCPUs (AMD EPYC).", "Our DFT code, r²SCAN single point with band energies (8 atoms, 225 k-points, bands at 4 k-points): 8 s on 4 vCPUs (AMD EPYC).", "Our DFT code, r²SCAN DFPT Γ-point phonons, permittivity and Born charges with their ground state (8 atoms, 96 k-points, further k-points of its own for the field's response): 10 s on 16 vCPUs (AMD EPYC).", "pydefect, finite-size charge corrections, 68 runs: 2 to 3 s each on 4 vCPUs, summing to 2.4 min.", "Its runs, timed or not, include those on the perfect crystal, and the semilocal search for the defect's structures."]}}